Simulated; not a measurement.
{"formula": "V2Ru5Rh", "space_group": "I4/mmm", "property": "orbital make-up of the electronic states", "method": {"name": "r²SCAN, with Löwdin's projections of the states", "program": "our DFT code", "known_error": "In our tests on 61 crystals, our DFT code and VASP agreed within 0.05 eV on a centre and 1 point on a share nine times in ten, but another choice of orbitals often changes a share by 10 to 60% of itself, and typically moves a centre by 0.1 eV, or by 0.3 for an early metal's d and 0.7 for a metal's p."}, "notes": ["Our DFT code projects the states on free atoms' orbitals, made orthogonal by Löwdin's method, and our own script averages over energy, so counts and shares are approximate.", "A shell's centre is the mean energy of the middle 80% of its filled states, over all its element's atoms, and its marks are the means around their 10% and 90% points. Its count includes its share of the bonds, so a formally empty shell has one too.", "Energies are from the Fermi level, and states are counted down to −12 eV, or −17 for V 3d. A shell may have gaps between its marks, so its centre is a mean and needn't be a level. Weight in a distant band can pull a mark far out, and the centre too.", "Densities of states are of both spins, and are converged to about 5%, except beside narrow peaks and in dips. Those at the Fermi level are averaged over about 0.1 eV, so beside a steep edge they take in its tail.", "The rest of the states lies in shells that aren't named, such as most elements' outer s, or in no orbital, as between the atoms. Most metals' empty p shells aren't projected on, so their neighbours' counts and shares take in part of that weight."], "values": {"filled_shells": {"V 3d": {"electrons_per_atom": 3.8, "centre_eV": -2.1, "lower_mark_eV": -4.8, "upper_mark_eV": -0.4}, "Ru 4d": {"electrons_per_atom": 7.2, "centre_eV": -2.88, "lower_mark_eV": -5.1, "upper_mark_eV": -0.6}, "Rh 4d": {"electrons_per_atom": 8.2, "centre_eV": -3.26, "lower_mark_eV": -5.2, "upper_mark_eV": -1.0}}, "states_at_the_fermi_level_per_eV_per_atom": 1.01, "mean_states_per_eV_per_atom_in_ranges_from_the_fermi_level": {"−1.5 to 0 eV": 1.25, "−0.3 to 0 eV": 1.15, "0 to 0.3 eV": 0.94, "0 to 1.5 eV": 0.95}, "shares_at_the_fermi_level_percent": {"Ru 4d": 60, "V 3d": 22, "Rh 4d": 7, "the rest": 11}, "states_at_the_fermi_level_per_eV_per_atom_of_its_element": {"V 3d": 0.88, "Ru 4d": 0.97, "Rh 4d": 0.58}}, "structure": {"cell": {"a": 5.333, "c": 7.561}, "sites": [["V", "4c", 0, 0.5, 0], ["Ru", "2a", 0, 0, 0], ["Ru", "8f", 0.25, 0.25, 0.25], ["Rh", "2b", 0, 0, 0.5]], "relaxed_in": "r²SCAN", "starting_structure": "a calculated one from the Alexandria database"}, "ground_state": {"method": "r²SCAN", "program": "our DFT code", "energy_above_hull_meV_per_atom": 85, "magnetic_order": "none"}, "notes_on_the_results": {"notes": ["Within 1.5 eV of the Fermi level the density of states, per eV and atom and averaged over about 0.1 eV, is highest (1.64) at the lower end of that range. Within 1.5 eV of the Fermi level it is lowest (0.61) at +0.80 eV."]}, "run_times": {"this_property": ["Our DFT code, r²SCAN single point with density of states (8 atoms, 9×9×9 k-mesh, 17×17×17 k-mesh for the density of states): 25 s on 16 vCPUs (Intel Xeon)."]}}